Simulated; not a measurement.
{"step": "CH3CH(CH3)NC(CH2)NCH(CH3)CH3* → CH3CH(CH3)NC(CH2)NC(CH3)CH3* + H*", "face": "NiSi(111)", "about": "Part of a network of reactions for the thermal atomic layer deposition of NiSi on itself. The slab was cut from the crystal at rev-vdW-DF2's lattice (a = 5.156, b = 3.364, c = 5.600 Å), and is 8.2 Å thick, with its lowest 57% of atoms held and Ni and Si outermost. In rev-vdW-DF2 it had the lowest surface energy, by only 1 to 3%, of 39 endings of 9 low-index faces that aren't polar, each in its smallest cell, at chemical potentials midway between those of the film's equilibria with its two neighbouring solids. In rev-vdW-DF2's tests of this slab with Cl, CO and an adatom, a finer k-mesh than the energies' moved an energy of adsorption by up to 0.01 eV (0.8%), a wider cell (where the site was the same) by 0.009 eV (0.7%), and more held layers by 0.03 eV (2.3%), where the percentages are of those energies' mean size.", "method": "Plane-wave PAW DFT in our DFT code. rev-vdW-DF2 made the structures and vibrations, from starts that learned potentials proposed, and r²SCAN+rVV10, optB88-vdW and RPBE are single points on those structures. optB88-vdW is close kin to rev-vdW-DF2, so their agreement shows little, and RPBE has no dispersion, so it binds large fragments too weakly. A star marks what is adsorbed. Each fragment is alone in its cell on a clean face, where a film that grows is crowded and rough. Energies are electronic, with no zero-point energy unless they say so. The slab is Ni56Si64, with its lowest 68 atoms held, in a cell of 1.54 nm² by 27.5 Å, with a dipole correction. Its k-mesh is 2×2 shifted for structures and 3×3 shifted for energies, which are extrapolated from a Gaussian smearing of 0.2 eV. Each energy had a search for lower electronic states. rev-vdW-DF2's also tested for a magnet, and the other methods have spin only where it found one. Wavenumbers are with the slab held still, so by the reduced mass the stretch of a bond to one of its atoms is too low, by up to about half where that atom is much the lighter. Reactants and products are each at their lowest found, and apart, from runs that aren't among those timed here. Atoms count as bonded within 1.22 times the sum of their covalent radii plus 0.1 Å, and hollows of different stacking aren't told apart.", "search": "The learned potential PET-MAD began 18 scans and 40 guesses with the bonds half made, and refined the lowest, which it also tried at 24 other places. Another learned potential climbed from 32 copies of the lowest tops. DFT tried 1 of the lowest paths, and a lower one may exist. Moves between sites and conformers are taken to be faster than the step. One calculator jumped between all these structures, which is the likely cause of any warning on its trajectory's energy.", "known_errors": ["Against 15 barriers of small molecules on Ru, Rh, Ir and NiAl, derived from measurements (three are those of functionals that match molecular beams, one of them RPBE), the mean absolute error was 0.41 eV (46% of the mean size) in rev-vdW-DF2, 0.50 (55%) in r²SCAN+rVV10, 0.35 (39%) in optB88-vdW and 0.16 (18%) in RPBE. On average rev-vdW-DF2 put the 7 from the gas 0.56 eV (77%) too low, the 5 splittings on the surface 0.29 eV (31%) too low and the 3 recombinations 0.28 eV (22%) too high. In rev-vdW-DF2, 29 differences between them of over 0.2 eV (0.87 on average) were 58% off, and 86% had the right sign. So rev-vdW-DF2 missed our pass mark (0.2 eV and 25%, with differences under 50% off and 85% right in sign). RPBE met it. Trends between faces are barely tested. No measured case had a halogen, a precursor or a large ligand, or was on Mo or a silicide.", "A random 162 steps were searched again on PET-MAD alone, about three times as hard and from another seed. In rev-vdW-DF2 its top was over 0.1 eV lower (about 14% of a typical barrier) in 24, and that much higher in 11. Only 10 of the lower ones were converged saddles that lead to the products, and those were at most 0.5 eV lower.", "As a test of the program alone, VASP made r²SCAN+rVV10 single points on the same structures for 1099 steps of smaller fragments without spin. Its barriers differed from our DFT code's by a mean 0.004 eV (0.6% of their mean size), and by at most 0.03."], "outcome": "The top is a saddle that was converged on DFT's forces, with a negative curvature along its mode. DFT relaxations from its two sides gave the structures before and after it. Those could stop at 0.05 eV/Å, so either may be a shelf and no true minimum.", "top_above_the_reactants_eV": {"rev-vdW-DF2": 1.19, "r²SCAN+rVV10": 1.32, "optB88-vdW": 1.19, "RPBE": 1.42, "range": "0.23 eV, 18% of their mean size (0.13 eV without RPBE)"}, "reaction_energy_eV": {"rev-vdW-DF2": -0.1, "r²SCAN+rVV10": -0.17, "optB88-vdW": -0.09, "RPBE": 0.21, "range": "0.38 eV, 267% of their mean size (0.08 eV without RPBE)", "signs": "differ, but only by RPBE's"}, "rates": {"about": "By transition-state theory, at kT/h over the highest in free energy of the top and the two sides, with no tunnelling, diffusion or count of equivalent paths. Where two fragments meet, a constant is per site, and is to be multiplied by both coverages. The adsorbate's atoms vibrate harmonically on a rigid slab, with imaginary modes and those under 50 cm⁻¹ raised to that, which understates the entropy of what is loosely bound.", "°C": [200, 300, 400], "forward": {"rev-vdW-DF2_zero_point_change_to_the_top_eV": -0.19, "rev-vdW-DF2_prefactor_over_the_top_at_300_°C_per_s": "1.6e+12", "log10_rate_constant_per_s": {"rev-vdW-DF2": [1.5, 3.4, 4.7], "r²SCAN+rVV10": [0.1, 2.3, 3.8], "optB88-vdW": [1.5, 3.4, 4.7], "RPBE": [-1.0, 1.4, 3.0], "range": [2.5, 2.0, 1.7], "range_without_RPBE": [1.4, 1.1, 0.9]}}, "backward": {"rev-vdW-DF2_zero_point_change_to_the_top_eV": -0.09, "rev-vdW-DF2_prefactor_over_the_top_at_300_°C_per_s": "4.1e+13", "log10_rate_constant_per_s": {"rev-vdW-DF2": [0.7, 3.0, 4.6], "r²SCAN+rVV10": [-1.4, 1.3, 3.2], "optB88-vdW": [0.8, 3.1, 4.7], "RPBE": [1.6, 3.7, 5.3], "range": [3.0, 2.4, 2.1], "range_without_RPBE": [2.2, 1.8, 1.5]}}}, "in_rev-vdW-DF2": {"apart": {"CH3CH(CH3)NC(CH2)NCH(CH3)CH3*": "C to 1 Si; N to 1 Ni and 1 Si; N to 1 Si", "CH3CH(CH3)NC(CH2)NC(CH3)CH3*": "C to 1 Si (×2); N to 1 Si; N to 1 Ni and 1 Si", "H*": "H to 1 Si"}, "along_the_path": {"before": {"eV_against_the_top_on_the_structures_mesh": -0.9, "parting_C17–H18_Å": 1.11, "bonded": "C to 1 Si; N to 1 Ni and 1 Si; N to 1 Si"}, "top": {"eV_against_the_top_on_the_structures_mesh": 0.0, "parting_C17–H18_Å": 1.86, "bonded": "C to 1 Si; N to 1 Ni and 1 Si; N to 1 Si; H to 1 Si"}, "after": {"eV_against_the_top_on_the_structures_mesh": -0.09, "parting_C17–H18_Å": 2.47, "bonded": "C to 1 Si; N to 1 Ni and 1 Si; N to 1 Si; H to 1 Si"}}, "at_the_top": {"bonds_to_the_slab_Å": {"C1–Si(s)": [2.0], "N5–Si(s)": [1.86], "N5–Ni(s)": [2.12], "N16–Si(s)": [2.03], "H18–Si(s)": [1.56]}, "own_bonds_Å": {"C1–C4": 1.46, "C4–N5": 1.43, "N5–C6": 1.53, "C6–C8": 1.53, "C6–C12": 1.52, "C4–N16": 1.38, "N16–C17": 1.35, "C17–C19": 1.5, "C17–C23": 1.5}, "bader_charge_e": -1.93, "bader_charges_e": {"C1": -0.51, "C4": 0.72, "N5": -1.31, "C6": 0.28, "C8": 0.01, "C12": 0.02, "N16": -1.34, "C17": 0.47, "C19": 0.02, "C23": 0.02}, "work_function_eV": {"clean": 4.92, "with_it": 3.87}, "d_band_centre_of_the_bonded_atoms_when_clean_eV": -2.01, "largest_move_of_a_slab_atom_Å": 0.38, "wavenumbers_cm-1": "217i 80 94 97 108 125 142 171 198 201 231 240 247 276 288 317 334 382 400 417 434 466 587 597 649 667 712 737 783 804 872 890 903 920 927 952 986 999 1014 1058 1090 1110 1149 1183 1241 1277 1300 1328 1340 1344 1347 1362 1363 1397 1400 1419 1425 1428 1428 1439 1450 1455 1625 2887 2893 2915 2931 2936 2946 2976 2994 3002 3004 3007 3013 3014 3027 3085", "structure_Å": "C1 0.00 0.00 1.79; H2 0.87 -0.21 2.42; H3 -0.86 -0.61 2.10; C4 -0.33 1.41 1.63; N5 -1.64 1.77 1.20; C6 -2.57 2.09 2.38; H7 -3.51 2.38 1.89; C8 -2.85 0.85 3.24; H9 -3.20 0.01 2.63; H10 -3.65 1.10 3.96; H11 -1.97 0.53 3.81; C12 -2.07 3.25 3.22; H13 -2.85 3.53 3.94; H14 -1.85 4.13 2.59; H15 -1.16 2.99 3.79; N16 0.54 2.47 1.67; C17 1.61 2.60 2.48; H18 2.86 2.06 1.22; C19 2.18 3.97 2.67; H20 1.77 4.70 1.96; H21 3.28 3.99 2.59; H22 1.92 4.31 3.69; C23 1.91 1.62 3.58; H24 0.99 1.35 4.13; H25 2.61 2.08 4.29; H26 2.38 0.69 3.22; Si(s) 0.50 -0.66 -0.02; Si(s) -2.48 0.88 -0.20; Ni(s) -1.85 3.34 -0.20; Si(s) 0.61 3.11 -0.26; Si(s) 3.14 1.47 -0.20"}}, "notes": ["Whatever has over nine atoms other than H is in a wider cell than the rest. Each energy is taken against its own cell's clean slab."], "run_times": ["a search for a fragment's poses with the learned potential PET-MAD (146 atoms): 1,147 s on 16 vCPUs (AMD EPYC).", "a search for a step's saddles with the learned potential PET-MAD (146 atoms): 2,854 s on 16 vCPUs (AMD EPYC).", "rev-vdW-DF2 search for a saddle and its ends in our DFT code, with the learned potential PET-MAD choosing the steps (146 atoms): 613 s on 16 vCPUs (AMD EPYC).", "rev-vdW-DF2 relaxation of a slab in our DFT code (120 atoms): 55 s on 16 vCPUs (AMD EPYC).", "rev-vdW-DF2 single point on a slab in our DFT code, with a search for lower electronic states, 3 runs (120 to 146 atoms): 36 to 1,128 s each on 16 vCPUs (AMD EPYC, Intel Xeon).", "r²SCAN+rVV10 single point on a slab in our DFT code, with a search for lower electronic states, 2 runs (120 to 146 atoms): 214 to 381 s each on 16 vCPUs (AMD EPYC, Intel Xeon).", "optB88-vdW single point on a slab in our DFT code, with a search for lower electronic states, 2 runs (120 to 146 atoms): 69 to 103 s each on 16 vCPUs (AMD EPYC).", "RPBE single point on a slab in our DFT code, with a search for lower electronic states, 2 runs (120 to 146 atoms): 54 to 71 s each on 16 vCPUs (AMD EPYC).", "searches for saddles and their ends with a learned potential, and not DFT (146 atoms): 13 s on one shared H100.", "rev-vdW-DF2 force constants of an adsorbate by finite differences in our DFT code, 5 runs (146 atoms): 892 to 3,296 s each on 16 vCPUs (AMD EPYC, Intel Xeon)."]}